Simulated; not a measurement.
{"formula": "La2Cu3Ga5", "space_group": "Ibam", "property": "Bader charges", "method": {"name": "r²SCAN, with Bader's analysis of the density", "program": "our DFT code", "known_error": "In our tests on over 100 crystals, our DFT code's and VASP's mean charges of an element differed by 0.01 e in the median, and by about 0.3 e at most, in perchlorates, where our DFT code's match a calculation with all the electrons."}, "notes": ["Sites are numbered by element in the order of the structure's list, and are given only where an element's atoms differ by 0.05 e or more.", "A Bader charge is not an oxidation state: in a salt it's usually smaller, and in an alloy it also counts how the atoms share the space.", "Our own script averages the atoms' charges, and gives any maximum of the density on a bond between two like atoms of a non-metal or metalloid to those atoms.", "Electrons between the atoms, as in an electride, count as an atom's unless the density has a maximum there."], "caution": "The crystal's structure or ground state is in some doubt; see the notes after the results.", "structure": {"cell": {"a": 10.259, "b": 12.071, "c": 6.025}, "sites": [["La", "8j", 0.2457, 0.3726, 0], ["Cu", "4a", 0, 0, 0.25], ["Cu", "8j", 0.1225, 0.6268, 0], ["Ga", "4b", 0.5, 0, 0.25], ["Ga", "8g", 0, 0.2465, 0.25], ["Ga", "8j", 0.139, 0.1148, 0]], "relaxed_in": "r²SCAN", "starting_structure": "a calculated one from the Alexandria database"}, "values": {"mean_charges_e": {"La": 1.5, "Cu": -0.52, "Ga": -0.29}, "charges_of_unlike_sites_e": {"Cu1": -0.36, "Cu2": -0.6, "Ga1": -0.17, "Ga2": -0.26, "Ga3": -0.38}, "mean_basin_volumes_Å3": {"La": 22.1, "Cu": 16.7, "Ga": 18.5}}, "ground_state": {"method": "r²SCAN", "program": "our DFT code", "energy_above_hull_meV_per_atom": 0, "magnetic_order": "none"}, "notes_on_the_results": {"notes": ["The remaining notes are on the crystal's structure and ground state.", "Learned potentials relaxed some other structures of this formula and put them higher, and DFT didn't calculate them, so one may still be lower."]}, "run_times": {"this_property": ["Our DFT code, r²SCAN single point with Bader charges (20 atoms, 256 k-points): 32 s on 16 vCPUs (AMD EPYC)."]}}